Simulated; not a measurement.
{"formula": "Ag3SnCl7", "space_group": "Cm", "property": "electric field gradients and quadrupole couplings", "method": {"name": "r²SCAN+rVV10", "program": "dft", "known_error": "In our tests on 74 crystals, 83 quadrupole couplings of various elements lay typically 10% from the measured ones, and within 25% four times in five, though small ones can be far off."}, "notes": ["The gradients are for atoms at rest. Vzz is the tensor's principal value of largest size. A coupling is the size of eQVzz/h, for the isotope's tabulated quadrupole moment Q (Stone, IAEA, INDC(NDS)-0833, 2021). A site's number counts its element's sites in the structure's order.", "Spin–orbit coupling is left out, which can move the gradients at and beside Sn. In our tests it moved some heavy elements' by next to nothing, and Bi's in Bi₂Se₃ by over half.", "The remaining notes are on the crystal's structure and ground state.", "r²SCAN+rVV10 puts Cu's and Ag's filled d levels too high, so such a compound's gap is typically 1 to 2 eV too narrow, and can close."], "caution": "Some of these results are doubtful; see the notes after them.", "structure": {"cell": {"a": 8.486, "b": 10.08, "c": 6.357, "beta": 104.87}, "sites": [["Ag", "2a", 0, 0, 0], ["Ag", "4b", 0.0451, 0.2545, 0.4313], ["Sn", "2a", 0.5275, 0, 0.9174], ["Cl", "2a", 0.0268, 0, 0.4061], ["Cl", "2a", 0.3298, 0, 0.1349], ["Cl", "2a", 0.7337, 0, 0.7011], ["Cl", "4b", 0.1844, 0.3209, 0.1388], ["Cl", "4b", 0.3754, 0.1775, 0.6865]], "relaxed_in": "r²SCAN+rVV10", "starting_structure": "a calculated one from the Alexandria database"}, "values": {"sites": {"Ag1": {"Vzz_1e21_V_per_m2": 10.1, "asymmetry": 0.86}, "Ag2": {"Vzz_1e21_V_per_m2": 9.89, "asymmetry": 0.35}, "Sn": {"Vzz_1e21_V_per_m2": 1.65, "asymmetry": 0.31}, "Cl1": {"Vzz_1e21_V_per_m2": -12.7, "asymmetry": 0.31, "Vzz_axis": "at 87° to its shortest bond (to Ag)", "isotope": "35Cl", "quadrupole_coupling_size_MHz": 25.1, "highest_NQR_line_MHz": 12.8}, "Cl2": {"Vzz_1e21_V_per_m2": 17.6, "asymmetry": 0.36, "Vzz_axis": "towards a neighbouring Sn", "isotope": "35Cl", "quadrupole_coupling_size_MHz": 34.8, "highest_NQR_line_MHz": 17.8}, "Cl3": {"Vzz_1e21_V_per_m2": 13.6, "asymmetry": 0.8, "Vzz_axis": "towards a neighbouring Sn", "isotope": "35Cl", "quadrupole_coupling_size_MHz": 26.8, "highest_NQR_line_MHz": 14.8}, "Cl4": {"Vzz_1e21_V_per_m2": 16.0, "asymmetry": 0.62, "Vzz_axis": "towards a neighbouring Sn", "isotope": "35Cl", "quadrupole_coupling_size_MHz": 31.5, "highest_NQR_line_MHz": 16.7}, "Cl5": {"Vzz_1e21_V_per_m2": 16.0, "asymmetry": 0.68, "Vzz_axis": "towards a neighbouring Sn", "isotope": "35Cl", "quadrupole_coupling_size_MHz": 31.6, "highest_NQR_line_MHz": 17.0}}}, "ground_state": {"method": "r²SCAN+rVV10", "program": "dft", "energy_above_hull_meV_per_atom": 57, "magnetic_order": "none"}, "notes_on_the_results": {"notes": ["By Löwdin's projections, Cl2's p orbital along the axis of Vzz holds 1.60 electrons, and the two across it 1.92 each on average; Cl4's p orbital along the axis of Vzz holds 1.63 electrons, and the two across it 1.91 each on average; Cl5's p orbital along the axis of Vzz holds 1.63 electrons, and the two across it 1.91 each on average. These counts move charge from anions to cations, so they compare only between sites with like neighbours, and to about 0.03 electron. In our tests such counts followed large changes of a gradient, but not always those of about 10%.", "Where the asymmetry is near 1, Vzz's sign and axis say little.", "The remaining notes are on the crystal's structure and ground state.", "The crystal's relaxation moved far from the starting structure.", "Started from a learned potential's guess instead, DFT relaxes the crystal into another form, with space group Cm and 24.95 Å³ per atom, which is 3 meV per atom lower."]}, "run_times": {"this_property": ["r²SCAN+rVV10 single point with electric field gradients (11 atoms, 144 k-points): 24 s on 16 vCPUs (Intel Xeon).", "r²SCAN+rVV10 single point (11 atoms, 144 k-points): 8 s on 16 vCPUs (AMD EPYC).", "Together these used 8.5 vCPU-minutes."]}}